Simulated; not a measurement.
{"formula": "FeSiB", "space_group": "C2/m", "property": "surface energy and work function", "of": {"face": "(0 1 0)", "termination": "FeSiB, with FeSiB at 1.59 Å beneath it as cut"}, "method": {"name": "r²SCAN on a slab", "program": "dft", "known_error": "In our r²SCAN tests on four faces of Fe and Ni, work functions were 0.25 to 1.0 eV too low, and Fe's mean surface energy matched measurement; other magnets' are untested."}, "notes": ["The slab was started in the crystal's magnetic order, and no other was tried at the face.", "The surface stress is rough: in our test on one face of a metal, it went from 0.8 to 1.9 N/m with the mesh and the thickness.", "The moments are sizes, for each element's outermost atoms, however deep those lie. Each is within a sphere whose radius is about 0.4 of its atom's shortest bond, so a change in that bond at the face changes the value by that alone.", "The slab is bare and stoichiometric. A learned potential (PET-OMat) chose its cut and starting positions, from which r²SCAN relaxed it. A reconstruction may have been missed, and no other thickness was tried.", "The remaining notes are on the crystal's structure and ground state.", "r²SCAN puts the magnetic metals Cr, Fe and Co too low in energy beside many of their compounds, so one that has been made can seem unstable, most of all where that element is among its competing phases.", "r²SCAN can give a metal moments that are too large, or that the real one lacks, and can choose the wrong order."], "structure": {"cell": {"a": 7.061, "b": 3.176, "c": 5.625, "beta": 108.1}, "sites": [["Fe", "4i", 0.2298, 0, 0.3133], ["Si", "4i", 0.1142, 0, 0.8685], ["B", "4i", 0.4597, 0, 0.6346]], "relaxed_in": "r²SCAN", "starting_structure": "a calculated one from the Alexandria database", "slab": {"atoms": 96, "thickness_A": 12.7, "surface_cell": {"a": 7.06, "b": 11.27, "gamma": 71.6}}}, "values": {"surface_energy_J_per_m2": 2.24, "work_function_eV": 4.83, "tensile_surface_stress_averaged_over_directions_N_per_m": -0.5, "outer_atoms_move_out_from_slab_middle_A": {"Si": 0.0, "Fe": -0.17, "B": -0.18}, "moment_within_spheres_of_topmost_atoms_μB": {"Fe": 1.53}, "their_moment_within_spheres_in_the_crystal_μB": {"Fe": 1.08}}, "ground_state": {"method": "r²SCAN", "program": "dft", "energy_above_hull_meV_per_atom": 58, "magnetic_order": "antiferromagnetic"}, "notes_on_the_results": {"notes": ["The cut breaks 10.6 Fe–B (2.15 Å), 10.6 Fe–Si (2.34 Å), 10.6 Si–B (2.13 Å), 5.3 Fe–Fe (2.58 Å) and 5.3 Si–Si (2.57 Å) bonds per nm², for the two new faces together."]}, "run_times": {"this_property": ["The learned potential PET-OMat, first guess at the structure, which DFT may not use (12 atoms): 8 s on 4 vCPUs (Intel Xeon).", "The learned potential PET-OMat, screening and relaxations of candidate slabs, 3 runs (at most 96 atoms): from 44 s (1 face) to 7.6 min (15 faces) on 16 vCPUs (AMD EPYC), summing to 9.7 min.", "r²SCAN relaxation in a fixed cell, 3 runs (spin-polarised, cell with vacuum): from 24 s (24 atoms, 72 k-points, 4 steps) to 2.4 min (96 atoms, 24 k-points, 6 steps) on 16 vCPUs (AMD EPYC), summing to 4.2 min.", "r²SCAN single point, 6 runs (spin-polarised): from 26 s (24 atoms, 144 k-points, cell with vacuum) to 2.4 min (60 atoms, 70 k-points, cell with vacuum) on 16 vCPUs (AMD EPYC), summing to 7.6 min.", "Together these used 5.7 vCPU-hours.", "These runs were for 3 cuts of its faces together."]}}